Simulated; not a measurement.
{"formula": "Hf2Rh2In", "space_group": "P4/mbm", "property": "orbital make-up of the electronic states", "method": {"name": "r²SCAN, with Löwdin's projections of the states", "program": "our DFT code", "known_error": "In our tests on 61 crystals, our DFT code and VASP agreed within 0.05 eV on a centre and 1 point on a share nine times in ten, but another choice of orbitals often changes a share by 10 to 60% of itself, and typically moves a centre by 0.1 eV, or by 0.3 for an early metal's d and 0.7 for a metal's p."}, "notes": ["Our DFT code projects the states on free atoms' orbitals, made orthogonal by Löwdin's method, and our own script averages over energy, so counts and shares are approximate.", "A shell's centre is the mean energy of the middle 80% of its filled states, over all its element's atoms, and its marks are the means around their 10% and 90% points. Its count includes its share of the bonds, so a formally empty shell has one too.", "Energies are from the Fermi level, and states are counted down to −12 eV, or −17 for Hf 5d, In 5s and In 5p. A shell may have gaps between its marks, so its centre is a mean and needn't be a level. Weight in a distant band can pull a mark far out, and the centre too.", "Densities of states are of both spins, and are converged to about 5%, except beside narrow peaks and in dips. Those at the Fermi level are averaged over about 0.1 eV, so beside a steep edge they take in its tail.", "The rest of the states lies in shells that aren't named, such as most elements' outer s, or in no orbital, as between the atoms. Most metals' empty p shells aren't projected on, so their neighbours' counts and shares take in part of that weight.", "These states are calculated without spin–orbit coupling, which would split Hf 5d and In 5p."], "values": {"filled_shells": {"Hf 5d": {"electrons_per_atom": 2.9, "centre_eV": -2.68, "lower_mark_eV": -4.9, "upper_mark_eV": -0.4}, "Rh 4d": {"electrons_per_atom": 8.3, "centre_eV": -2.89, "lower_mark_eV": -4.4, "upper_mark_eV": -1.4}, "In 5s": {"electrons_per_atom": 1.1, "centre_eV": -6.15, "lower_mark_eV": -8.1, "upper_mark_eV": -1.8}, "In 5p": {"electrons_per_atom": 2.3, "centre_eV": -3.02, "lower_mark_eV": -6.1, "upper_mark_eV": -0.4}}, "states_at_the_fermi_level_per_eV_per_atom": 0.56, "mean_states_per_eV_per_atom_in_ranges_from_the_fermi_level": {"−1.5 to 0 eV": 0.66, "−0.3 to 0 eV": 0.56, "0 to 0.3 eV": 0.58, "0 to 1.5 eV": 0.48}, "shares_at_the_fermi_level_percent": {"Hf 5d": 46, "Rh 4d": 25, "In 5p": 16, "In 5s": 1, "the rest": 12}, "states_at_the_fermi_level_per_eV_per_atom_of_its_element": {"Hf 5d": 0.64, "Rh 4d": 0.34, "In 5s": 0.04, "In 5p": 0.44}}, "structure": {"cell": {"a": 7.569, "c": 3.201}, "sites": [["Hf", "4g", 0.163, 0.663, 0], ["Rh", "4h", 0.367, 0.867, 0.5], ["In", "2b", 0, 0, 0.5]], "relaxed_in": "r²SCAN", "starting_structure": "a calculated one from the Open Quantum Materials Database"}, "ground_state": {"method": "r²SCAN", "program": "our DFT code", "energy_above_hull_meV_per_atom": 27, "magnetic_order": "none"}, "notes_on_the_results": {"notes": ["Within 1.5 eV of the Fermi level the density of states, per eV and atom and averaged over about 0.1 eV, is highest (0.97) at −0.55 eV. It stays above half of that from −0.78 to +0.28 eV. Within 1.5 eV of the Fermi level it is lowest (0.27) at +0.45 eV."]}, "run_times": {"this_property": ["Our DFT code, r²SCAN single point with density of states (10 atoms, 275 k-points, 1,620-point k-mesh for the density of states): 23 s on 16 vCPUs (AMD EPYC)."]}}